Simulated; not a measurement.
{"material": "amorphous Ca₀.₉Mg₀.₁O₁ on Ga₂AsSb", "family": "amorphous insulators on silicon, germanium and other cubic channels", "design": {"channel": "Ga2AsSb", "host": "Ca", "guest": "Mg", "share": 0.1, "nitrogen": 0}, "what": "one periodic stack of amorphous Ca₀.₉Mg₀.₁O₁ and Ga₂AsSb(001), with two interfaces", "formula": "Ca71Ga48Mg8As20O91Sb20", "method": "A stack is periodic, with two abrupt interfaces on Ga₂AsSb(001), and has no native oxide, interlayer, hydrogen or fixed charge. Both of the channel's faces end in Ga. The insulator has just enough extra anions to take the electrons of the faces' cut bonds. The channel is an unstrained, ordered cell of eight atoms, and not a random alloy. The insulator was melted and quenched between the faces by the learned potential PET-MAD, with every mass set to 25 u, under restraints that keep the channel whole, its back bonds free of anions, the anions apart and the film unpolarised. Then r²SCAN relaxed it for up to about eight steps at one k-point, with the channel's inner planes held, and lined up the two sides by the potentials at their atoms. The insulator's edges are medians over 6 cells of the glass alone, which PET-MAD quenched and r²SCAN relaxed. They are from PBE0 with 1/ε∞ of exact exchange, in one snapshot of PET-MAD's zero-point and 300 K vibrations. The channel's edges are HSE06's at r²SCAN's lattice, with the valence edge raised as spin–orbit coupling raises r²SCAN's. The code is our DFT code, but for the channel's lattice and spin–orbit shift and the glass's ε∞, which are VASP's.", "check_against_measurements": {"summary": "This method failed its check, against internal photoemission from one group on 12 channels and photoemission from seven groups on silicon. Between channels, a change in the insulator's conduction edge over the channel's valence edge was 0.68 eV off (root mean square), where 0.5 was allowed and predicting no change gives 0.70. A change of insulator was 0.69 eV off for electrons, against 0.64, and 0.87 for holes, against 0.92. Without silica, both were about twice as far off as predicting no change. Against internal photoemission, the conduction edges of insulators other than silica lay 0.5 eV too low on silicon, on average, and 0.5 eV too high on germanium. Barriers for holes were 0.7 eV too high on average, and Al₂O₃'s and HfO₂'s on silicon 0.9 to 2.3 eV too high. Nine of the alloy channels weren't compared, SiGe among them. The channel's gap, which the barrier for electrons subtracts, is unchecked, as are the density, the permittivity and the bonds.", "properties": {}}, "caveats": ["The potential feels no long-range field, and it sets where the ions near the interface end up, and so the interface's dipole. Melting eight pairs again in r²SCAN moved their mean barriers by up to 0.7 eV, and the standard errors leave that out.", "A stack has a gap if r²SCAN gives it over 0.3 eV at its one k-point. The others are averaged in, and the mean is unsound if they are the majority.", "By our own rule, a cell is partly crystallised if its cations' strongest Bragg peak is over half a perfect crystal's. Glassy ones have 0.15 to 0.4 of it, and some lie between.", "The hybrid's gaps of these glasses can miss those of real films by about 2 eV either way. Silica's is 9.9 eV against a measured 8.9 (Afanas'ev and Stesmans, 2000)."], "this_stack": {"electron_barrier_ev": 1.95, "hole_barrier_ev": 2.456, "r2scan_gap_at_one_k_point_ev": 1.421}, "mean_of_all_stacks": {"electron_barrier_ev": 1.734, "hole_barrier_ev": 2.673, "percent_with_a_gap": 100.0}, "partly_crystallised": false, "strongest_bragg_peak_of_the_cations": 0.274, "mean_atom_of_the_channel_faces": {"bonds_to_insulator_anions": 2.0, "bonds_to_insulator_cations": 0.0, "bonds_along_the_face": 0.0, "share_with_under_four_bonds": 0.0}, "largest_force_left_ev_angstrom": 0.057, "quench_ps": 14.4, "structure_from_learned_potential": {"lattice_angstrom": [[11.814, 0.0, 0.0], [0.0, 11.814, 0.0], [0.0, 0.0, 36.568]], "sites_fractional": [["Ga", 0.9869, 0.9744, 0.4054], ["Ga", 0.2834, 0.2909, 0.4042], ["Ga", 0.0036, 0.4776, 0.4037], ["Ga", 0.2641, 0.7895, 0.4024], ["Ga", 0.4879, 0.9865, 0.401], ["Ga", 0.7701, 0.3007, 0.4047], ["Ga", 0.5011, 0.4981, 0.3984], ["Ga", 0.7622, 0.7957, 0.411], ["As", 0.1319, 0.373, 0.3622], ["Sb", 0.3771, 0.1343, 0.3632], ["As", 0.1229, 0.8806, 0.3624], ["Sb", 0.3721, 0.6364, 0.3629], ["As", 0.6322, 0.3842, 0.3611], ["Sb", 0.8682, 0.1269, 0.3677], ["As", 0.6299, 0.8804, 0.3641], ["Sb", 0.8742, 0.6321, 0.3695], ["Ga", 0.0084, 0.2452, 0.3244], ["Ga", 0.2412, 0.0058, 0.3229], ["Ga", 0.0071, 0.7468, 0.3242], ["Ga", 0.2421, 0.5035, 0.3228], ["Ga", 0.515, 0.2528, 0.3225], ["Ga", 0.742, 0.0043, 0.3233], ["Ga", 0.5146, 0.7528, 0.3233], ["Ga", 0.7482, 0.5101, 0.3231], ["As", 0.125, 0.125, 0.2827], ["Sb", 0.375, 0.375, 0.2827], ["As", 0.125, 0.625, 0.2827], ["Sb", 0.375, 0.875, 0.2827], ["As", 0.625, 0.125, 0.2827], ["Sb", 0.875, 0.375, 0.2827], ["As", 0.625, 0.625, 0.2827], ["Sb", 0.875, 0.875, 0.2827], ["Ga", 0.0087, 0.0, 0.2423], ["Ga", 0.2413, 0.25, 0.2423], ["Ga", 0.0087, 0.5, 0.2423], ["Ga", 0.2413, 0.75, 0.2423], ["Ga", 0.5087, 0.0, 0.2423], ["Ga", 0.7413, 0.25, 0.2423], ["Ga", 0.5087, 0.5, 0.2423], ["Ga", 0.7413, 0.75, 0.2423], ["As", 0.125, 0.375, 0.2019], ["Sb", 0.375, 0.125, 0.2019], ["As", 0.125, 0.875, 0.2019], ["Sb", 0.375, 0.625, 0.2019], ["As", 0.625, 0.375, 0.2019], ["Sb", 0.875, 0.125, 0.2019], ["As", 0.625, 0.875, 0.2019], ["Sb", 0.875, 0.625, 0.2019], ["Ga", 0.0087, 0.25, 0.1615], ["Ga", 0.2413, 0.0, 0.1615], ["Ga", 0.0087, 0.75, 0.1615], ["Ga", 0.2413, 0.5, 0.1615], ["Ga", 0.5087, 0.25, 0.1615], ["Ga", 0.7413, 0.0, 0.1615], ["Ga", 0.5087, 0.75, 0.1615], ["Ga", 0.7413, 0.5, 0.1615], ["As", 0.125, 0.125, 0.1211], ["Sb", 0.375, 0.375, 0.1211], ["As", 0.125, 0.625, 0.1211], ["Sb", 0.375, 0.875, 0.1211], ["As", 0.625, 0.125, 0.1211], ["Sb", 0.875, 0.375, 0.1211], ["As", 0.625, 0.625, 0.1211], ["Sb", 0.875, 0.875, 0.1211], ["Ga", 0.0004, 0.0106, 0.0807], ["Ga", 0.2479, 0.2433, 0.0805], ["Ga", 0.0142, 0.4968, 0.0809], ["Ga", 0.2437, 0.7488, 0.0803], ["Ga", 0.5136, 0.9955, 0.0782], ["Ga", 0.7446, 0.2457, 0.0784], ["Ga", 0.5095, 0.5042, 0.0805], ["Ga", 0.745, 0.7456, 0.0797], ["As", 0.1339, 0.3717, 0.0416], ["Sb", 0.3868, 0.1286, 0.037], ["As", 0.124, 0.8861, 0.0442], ["Sb", 0.386, 0.6347, 0.0371], ["As", 0.6318, 0.3858, 0.0404], ["Sb", 0.8729, 0.1225, 0.0327], ["As", 0.6281, 0.8585, 0.0366], ["Sb", 0.8956, 0.632, 0.039], ["Ga", 0.0364, 0.2407, 0.9978], ["Ga", 0.2216, 0.0148, 0.0025], ["Ga", 0.0056, 0.7926, 0.9985], ["Ga", 0.2753, 0.4764, 0.0033], ["Ga", 0.4951, 0.295, 0.9987], ["Ga", 0.7685, 0.9471, 0.9962], ["Ga", 0.5426, 0.7197, 0.9877], ["Ga", 0.7476, 0.5177, 0.0011], ["O", 0.2728, 0.951, 0.9595], ["Mg", 0.2136, 0.808, 0.7589], ["Ca", 0.3021, 0.2233, 0.5988], ["Ca", 0.7571, 0.1266, 0.7727], ["Ca", 0.0598, 0.2755, 0.6933], ["Ca", 0.5151, 0.3486, 0.4642], ["O", 0.1591, 0.189, 0.5586], ["O", 0.3701, 0.893, 0.4191], ["O", 0.5816, 0.0493, 0.7883], ["Ca", 0.7981, 0.3822, 0.4954], ["Ca", 0.2663, 0.0543, 0.7677], ["O", 0.4688, 0.5523, 0.6832], ["O", 0.8622, 0.5644, 0.4751], ["O", 0.4911, 0.4195, 0.8938], ["Mg", 0.1474, 0.8954, 0.9285], ["Ca", 0.6325, 0.4219, 0.9326], ["O", 0.9403, 0.2564, 0.6427], ["O", 0.1418, 0.2006, 0.7882], ["Mg", 0.5126, 0.2077, 0.7851], ["Ca", 0.5376, 0.9933, 0.73], ["Ca", 0.3906, 0.1088, 0.9453], ["Ca", 0.802, 0.3943, 0.7641], ["Ca", 0.973, 0.1959, 0.5389], ["Ca", 0.5593, 0.1991, 0.6411], ["O", 0.6915, 0.5213, 0.7327], ["O", 0.0336, 0.6581, 0.6096], ["Ca", 0.4005, 0.9545, 0.6358], ["O", 0.5168, 0.0829, 0.9026], ["O", 0.2567, 0.6603, 0.7381], ["Ca", 0.1946, 0.9166, 0.8521], ["O", 0.3714, 0.0471, 0.5838], ["O", 0.3804, 0.3852, 0.9809], ["Ca", 0.0906, 0.4832, 0.6013], ["O", 0.8181, 0.4761, 0.9585], ["Ca", 0.1213, 0.1789, 0.9189], ["Mg", 0.4935, 0.5781, 0.5026], ["Ca", 0.0407, 0.3603, 0.8173], ["Ca", 0.6411, 0.6218, 0.7822], ["Ca", 0.1219, 0.6326, 0.8774], ["Ca", 0.7438, 0.9285, 0.5555], ["O", 0.387, 0.7071, 0.4958], ["O", 0.699, 0.2836, 0.4487], ["Mg", 0.7039, 0.5974, 0.4653], ["Mg", 0.23, 0.7958, 0.4976], ["O", 0.9617, 0.9528, 0.6531], ["O", 0.8967, 0.0047, 0.799], ["Ca", 0.2059, 0.7235, 0.6221], ["O", 0.4527, 0.639, 0.8139], ["Ca", 0.3297, 0.1969, 0.6951], ["O", 0.0228, 0.3163, 0.954], ["Ca", 0.1218, 0.9407, 0.6872], ["O", 0.6797, 0.7565, 0.4508], ["O", 0.4966, 0.6089, 0.5608], ["O", 0.3552, 0.8946, 0.7503], ["O", 0.1584, 0.1163, 0.7033], ["O", 0.3081, 0.0408, 0.8281], ["Ca", 0.7398, 0.8905, 0.8364], ["O", 0.2589, 0.3996, 0.8073], ["Ca", 0.7029, 0.187, 0.5595], ["O", 0.533, 0.0239, 0.4471], ["O", 0.7355, 0.0203, 0.7153], ["Ca", 0.5704, 0.386, 0.7163], ["O", 0.479, 0.76, 0.9435], ["O", 0.9113, 0.2458, 0.7323], ["O", 0.2019, 0.7387, 0.4447], ["Ca", 0.4207, 0.4594, 0.8368], ["Ca", 0.29, 0.5578, 0.4523], ["Ca", 0.0053, 0.7041, 0.4504], ["O", 0.2562, 0.5426, 0.627], ["O", 0.3815, 0.2074, 0.7537], ["O", 0.0505, 0.266, 0.8702], ["O", 0.5554, 0.5381, 0.4434], ["Ca", 0.5129, 0.8416, 0.4687], ["Ca", 0.4908, 0.0448, 0.8434], ["O", 0.8102, 0.07, 0.5144], ["O", 0.1656, 0.7819, 0.8106], ["O", 0.7587, 0.7667, 0.6771], ["Ca", 0.9503, 0.0788, 0.6114], ["O", 0.2841, 0.8394, 0.6632], ["O", 0.062, 0.9956, 0.8965], ["O", 0.2917, 0.5562, 0.8735], ["O", 0.6422, 0.2889, 0.7666], ["Ca", 0.861, 0.7006, 0.6287], ["Ca", 0.2542, 0.034, 0.4493], ["O", 0.8066, 0.7759, 0.885], ["O", 0.0975, 0.5208, 0.4417], ["O", 0.6051, 0.3102, 0.594], ["O", 0.8939, 0.8683, 0.4298], ["Ca", 0.015, 0.1008, 0.7571], ["O", 0.8057, 0.7554, 0.7937], ["Ca", 0.0436, 0.237, 0.4419], ["Ca", 0.9594, 0.9553, 0.4939], ["Ca", 0.8781, 0.9299, 0.9142], ["Ca", 0.198, 0.9948, 0.5558], ["Ca", 0.7749, 0.3682, 0.6189], ["O", 0.2155, 0.542, 0.9613], ["O", 0.3487, 0.3755, 0.5705], ["Ca", 0.6937, 0.6073, 0.5644], ["O", 0.2151, 0.3646, 0.7144], ["O", 0.4858, 0.2511, 0.8364], ["O", 0.5391, 0.858, 0.8537], ["Ca", 0.9225, 0.1266, 0.8477], ["O", 0.6452, 0.5041, 0.5095], ["O", 0.3079, 0.2316, 0.9048], ["O", 0.5598, 0.2146, 0.5129], ["Ca", 0.0271, 0.5103, 0.9639], ["O", 0.5738, 0.7909, 0.7441], ["Ca", 0.7544, 0.828, 0.7359], ["Ca", 0.5193, 0.3784, 0.5464], ["O", 0.0389, 0.5561, 0.8239], ["O", 0.6516, 0.616, 0.9739], ["Ca", 0.8287, 0.6677, 0.9342], ["Ca", 0.6917, 0.3322, 0.8373], ["O", 0.3809, 0.4543, 0.4985], ["Ca", 0.659, 0.6041, 0.6789], ["O", 0.0125, 0.3086, 0.4942], ["O", 0.0916, 0.9158, 0.7477], ["Ca", 0.8093, 0.1901, 0.6867], ["O", 0.1377, 0.4899, 0.5433], ["Ca", 0.6912, 0.1452, 0.921], ["Ca", 0.8634, 0.6209, 0.8396], ["O", 0.7786, 0.0362, 0.8762], ["Ca", 0.2783, 0.5235, 0.6929], ["Ca", 0.3058, 0.5585, 0.5554], ["Ca", 0.2236, 0.3289, 0.5206], ["Ca", 0.4113, 0.7056, 0.8735], ["Ca", 0.431, 0.7906, 0.5506], ["O", 0.2368, 0.2289, 0.4479], ["Ca", 0.4367, 0.459, 0.6257], ["O", 0.0873, 0.7654, 0.9573], ["O", 0.8571, 0.2672, 0.8123], ["O", 0.7392, 0.5014, 0.8172], ["O", 0.5528, 0.2491, 0.9547], ["Ca", 0.6763, 0.111, 0.4735], ["O", 0.2426, 0.7835, 0.5637], ["O", 0.3949, 0.2921, 0.6486], ["O", 0.7385, 0.3132, 0.8965], ["Ca", 0.468, 0.8217, 0.795], ["O", 0.004, 0.9808, 0.5563], ["Mg", 0.2486, 0.3101, 0.7633], ["O", 0.8334, 0.3195, 0.5546], ["Ca", 0.318, 0.4293, 0.92], ["O", 0.8118, 0.7618, 0.5714], ["O", 0.056, 0.7887, 0.5012], ["O", 0.8758, 0.8458, 0.9758], ["O", 0.1335, 0.1272, 0.9816], ["O", 0.2415, 0.7943, 0.8967], ["Ca", 0.4043, 0.7474, 0.7107], ["O", 0.5645, 0.9094, 0.5278], ["O", 0.9072, 0.3625, 0.4189], ["Mg", 0.4745, 0.2539, 0.8903], ["Ca", 0.9844, 0.8369, 0.7912], ["Ca", 0.9136, 0.3744, 0.9052], ["O", 0.7494, 0.0547, 0.6057], ["O", 0.713, 0.9813, 0.9514], ["Ca", 0.0094, 0.7783, 0.5602], ["Ca", 0.2212, 0.5901, 0.7988], ["O", 0.2943, 0.9576, 0.5026], ["O", 0.742, 0.5545, 0.6221], ["O", 0.0574, 0.0404, 0.4456], ["Ca", 0.4496, 0.058, 0.5263], ["O", 0.9677, 0.5622, 0.9075], ["Ca", 0.7747, 0.9428, 0.6589], ["Ca", 0.284, 0.7306, 0.9553], ["O", 0.4727, 0.0615, 0.6764], ["Ca", 0.5865, 0.8971, 0.9126], ["Ca", 0.2544, 0.2232, 0.8407], ["O", 0.6751, 0.3084, 0.6726], ["Ca", 0.0203, 0.4941, 0.498], ["O", 0.3861, 0.4007, 0.4178]]}, "structure_after_r2scan": {"lattice_angstrom": [[11.814, 0.0, 0.0], [0.0, 11.814, 0.0], [0.0, 0.0, 36.568]], "sites_fractional": [["Ga", 0.9777, 0.9669, 0.4063], ["Ga", 0.2732, 0.2863, 0.4054], ["Ga", 0.9974, 0.4719, 0.4026], ["Ga", 0.2545, 0.7849, 0.4006], ["Ga", 0.4792, 0.9765, 0.4013], ["Ga", 0.7614, 0.2977, 0.4056], ["Ga", 0.4904, 0.4943, 0.3997], ["Ga", 0.7533, 0.7884, 0.4122], ["As", 0.1289, 0.3708, 0.3617], ["Sb", 0.3752, 0.1323, 0.3641], ["As", 0.1165, 0.8819, 0.3617], ["Sb", 0.3691, 0.6348, 0.3623], ["As", 0.6266, 0.3848, 0.3619], ["Sb", 0.8624, 0.1236, 0.3685], ["As", 0.6255, 0.8765, 0.3643], ["Sb", 0.8704, 0.6304, 0.3697], ["Ga", 0.0055, 0.2422, 0.3247], ["Ga", 0.24, 0.0056, 0.3231], ["Ga", 0.0048, 0.7452, 0.3241], ["Ga", 0.2403, 0.5015, 0.3226], ["Ga", 0.5133, 0.2516, 0.323], ["Ga", 0.7391, 0.0015, 0.3235], ["Ga", 0.5133, 0.7507, 0.3229], ["Ga", 0.7455, 0.5083, 0.3234], ["As", 0.125, 0.125, 0.2827], ["Sb", 0.375, 0.375, 0.2827], ["As", 0.125, 0.625, 0.2827], ["Sb", 0.375, 0.875, 0.2827], ["As", 0.625, 0.125, 0.2827], ["Sb", 0.875, 0.375, 0.2827], ["As", 0.625, 0.625, 0.2827], ["Sb", 0.875, 0.875, 0.2827], ["Ga", 0.0087, 0.0, 0.2423], ["Ga", 0.2413, 0.25, 0.2423], ["Ga", 0.0087, 0.5, 0.2423], ["Ga", 0.2413, 0.75, 0.2423], ["Ga", 0.5087, 0.0, 0.2423], ["Ga", 0.7413, 0.25, 0.2423], ["Ga", 0.5087, 0.5, 0.2423], ["Ga", 0.7413, 0.75, 0.2423], ["As", 0.125, 0.375, 0.2019], ["Sb", 0.375, 0.125, 0.2019], ["As", 0.125, 0.875, 0.2019], ["Sb", 0.375, 0.625, 0.2019], ["As", 0.625, 0.375, 0.2019], ["Sb", 0.875, 0.125, 0.2019], ["As", 0.625, 0.875, 0.2019], ["Sb", 0.875, 0.625, 0.2019], ["Ga", 0.0087, 0.25, 0.1615], ["Ga", 0.2413, 0.0, 0.1615], ["Ga", 0.0087, 0.75, 0.1615], ["Ga", 0.2413, 0.5, 0.1615], ["Ga", 0.5087, 0.25, 0.1615], ["Ga", 0.7413, 0.0, 0.1615], ["Ga", 0.5087, 0.75, 0.1615], ["Ga", 0.7413, 0.5, 0.1615], ["As", 0.125, 0.125, 0.1211], ["Sb", 0.375, 0.375, 0.1211], ["As", 0.125, 0.625, 0.1211], ["Sb", 0.375, 0.875, 0.1211], ["As", 0.625, 0.125, 0.1211], ["Sb", 0.875, 0.375, 0.1211], ["As", 0.625, 0.625, 0.1211], ["Sb", 0.875, 0.875, 0.1211], ["Ga", 0.9966, 0.013, 0.0807], ["Ga", 0.2471, 0.242, 0.081], ["Ga", 0.0152, 0.4957, 0.081], ["Ga", 0.241, 0.7494, 0.0809], ["Ga", 0.5136, 0.9955, 0.0791], ["Ga", 0.7429, 0.2455, 0.0782], ["Ga", 0.5088, 0.5026, 0.081], ["Ga", 0.7448, 0.7436, 0.0803], ["As", 0.1354, 0.3711, 0.042], ["Sb", 0.3734, 0.114, 0.0379], ["As", 0.1119, 0.8772, 0.0459], ["Sb", 0.3817, 0.6316, 0.0391], ["As", 0.6184, 0.3741, 0.0408], ["Sb", 0.8695, 0.1241, 0.032], ["As", 0.6261, 0.8599, 0.0394], ["Sb", 0.8825, 0.6168, 0.0392], ["Ga", 0.0368, 0.2434, 0.9984], ["Ga", 0.2032, 0.0022, 0.0029], ["Ga", 0.9916, 0.777, 0.0019], ["Ga", 0.2791, 0.4709, 0.0032], ["Ga", 0.4797, 0.2732, 0.9999], ["Ga", 0.7634, 0.9443, 0.9971], ["Ga", 0.5359, 0.7232, 0.9929], ["Ga", 0.7287, 0.5033, 0.0012], ["O", 0.2459, 0.9317, 0.9601], ["Mg", 0.1777, 0.7666, 0.7619], ["Ca", 0.2641, 0.2073, 0.5991], ["Ca", 0.7187, 0.09, 0.7729], ["Ca", 0.0153, 0.2357, 0.6927], ["Ca", 0.5051, 0.345, 0.4655], ["O", 0.1372, 0.1714, 0.5551], ["O", 0.3586, 0.8865, 0.4198], ["O", 0.5424, 0.0085, 0.7879], ["Ca", 0.7812, 0.3694, 0.4993], ["Ca", 0.2285, 0.0125, 0.7691], ["O", 0.4322, 0.5176, 0.6841], ["O", 0.8477, 0.5559, 0.4782], ["O", 0.4686, 0.3864, 0.8914], ["Mg", 0.1208, 0.8646, 0.9307], ["Ca", 0.6057, 0.3876, 0.9326], ["O", 0.8956, 0.2109, 0.644], ["O", 0.1037, 0.1625, 0.7888], ["Mg", 0.4743, 0.1689, 0.7838], ["Ca", 0.4972, 0.9585, 0.7278], ["Ca", 0.3713, 0.082, 0.9455], ["Ca", 0.7635, 0.3553, 0.7635], ["Ca", 0.9501, 0.1805, 0.541], ["Ca", 0.5147, 0.1595, 0.6381], ["O", 0.6578, 0.4834, 0.7319], ["O", 0.0066, 0.637, 0.6066], ["Ca", 0.3389, 0.9171, 0.6328], ["O", 0.4927, 0.059, 0.9015], ["O", 0.2134, 0.6183, 0.7391], ["Ca", 0.1573, 0.885, 0.8534], ["O", 0.3483, 0.0427, 0.5855], ["O", 0.3801, 0.3768, 0.9804], ["Ca", 0.0552, 0.462, 0.5983], ["O", 0.7794, 0.4547, 0.9566], ["Ca", 0.0976, 0.1557, 0.9197], ["Mg", 0.4735, 0.5662, 0.5049], ["Ca", 0.0004, 0.3196, 0.8177], ["Ca", 0.6088, 0.5863, 0.7809], ["Ca", 0.096, 0.6084, 0.8725], ["Ca", 0.715, 0.9074, 0.5544], ["O", 0.3628, 0.6948, 0.4967], ["O", 0.6891, 0.279, 0.4495], ["Mg", 0.6897, 0.5879, 0.4674], ["Mg", 0.217, 0.7898, 0.4907], ["O", 0.9146, 0.8914, 0.6507], ["O", 0.8591, 0.967, 0.7998], ["Ca", 0.1767, 0.6925, 0.6262], ["O", 0.4307, 0.6077, 0.8126], ["Ca", 0.2867, 0.1542, 0.6939], ["O", 0.0231, 0.3185, 0.9547], ["Ca", 0.074, 0.8956, 0.6886], ["O", 0.6698, 0.7479, 0.4516], ["O", 0.4741, 0.5915, 0.5616], ["O", 0.3184, 0.8526, 0.754], ["O", 0.1109, 0.0746, 0.7016], ["O", 0.2711, 0.0069, 0.8292], ["Ca", 0.7086, 0.8597, 0.8365], ["O", 0.2293, 0.3623, 0.805], ["Ca", 0.6795, 0.1668, 0.5609], ["O", 0.5274, 0.009, 0.4472], ["O", 0.6945, 0.9846, 0.7148], ["Ca", 0.5319, 0.3515, 0.7155], ["O", 0.469, 0.7615, 0.9496], ["O", 0.8695, 0.2051, 0.7325], ["O", 0.1855, 0.7303, 0.4413], ["Ca", 0.3902, 0.4281, 0.8345], ["Ca", 0.2779, 0.5487, 0.4527], ["Ca", 0.9919, 0.6937, 0.452], ["O", 0.2229, 0.5074, 0.6261], ["O", 0.3417, 0.162, 0.7524], ["O", 0.0143, 0.2344, 0.8718], ["O", 0.5391, 0.5354, 0.4453], ["Ca", 0.4996, 0.831, 0.4696], ["Ca", 0.454, 0.0096, 0.844], ["O", 0.7903, 0.053, 0.5155], ["O", 0.1234, 0.7388, 0.8144], ["O", 0.7203, 0.7353, 0.6782], ["Ca", 0.91, 0.0364, 0.6135], ["O", 0.2396, 0.8034, 0.6701], ["O", 0.0343, 0.9644, 0.8987], ["O", 0.2631, 0.5232, 0.8706], ["O", 0.6037, 0.2495, 0.7647], ["Ca", 0.8398, 0.6855, 0.6317], ["Ca", 0.2434, 0.03, 0.4493], ["O", 0.7652, 0.7533, 0.888], ["O", 0.0865, 0.5115, 0.4423], ["O", 0.5747, 0.2852, 0.5952], ["O", 0.8857, 0.8605, 0.431], ["Ca", 0.9771, 0.0637, 0.7573], ["O", 0.7684, 0.7189, 0.7946], ["Ca", 0.0262, 0.2274, 0.4422], ["Ca", 0.9439, 0.945, 0.4945], ["Ca", 0.8521, 0.9055, 0.915], ["Ca", 0.1776, 0.9766, 0.5559], ["Ca", 0.7415, 0.3395, 0.6218], ["O", 0.2214, 0.5332, 0.9606], ["O", 0.3294, 0.3505, 0.5701], ["Ca", 0.6718, 0.5847, 0.5679], ["O", 0.1721, 0.3228, 0.7137], ["O", 0.4466, 0.2157, 0.8346], ["O", 0.5102, 0.8272, 0.8541], ["Ca", 0.8886, 0.0954, 0.8483], ["O", 0.6254, 0.4884, 0.5106], ["O", 0.2813, 0.2056, 0.9047], ["O", 0.5434, 0.2008, 0.5128], ["Ca", 0.0354, 0.5219, 0.9622], ["O", 0.5395, 0.7555, 0.7416], ["Ca", 0.7186, 0.7973, 0.7358], ["Ca", 0.4998, 0.3601, 0.5471], ["O", 0.9992, 0.5131, 0.8232], ["O", 0.6474, 0.623, 0.9797], ["Ca", 0.8012, 0.6424, 0.9353], ["Ca", 0.6609, 0.2992, 0.8389], ["O", 0.364, 0.441, 0.4995], ["Ca", 0.6262, 0.5735, 0.6795], ["O", 0.9785, 0.2927, 0.4944], ["O", 0.057, 0.8775, 0.7501], ["Ca", 0.7612, 0.1543, 0.6874], ["O", 0.119, 0.4679, 0.5425], ["Ca", 0.6648, 0.1193, 0.9207], ["Ca", 0.8272, 0.5833, 0.8387], ["O", 0.7461, 0.0051, 0.8766], ["Ca", 0.2407, 0.4816, 0.6931], ["Ca", 0.2868, 0.5288, 0.5583], ["Ca", 0.2093, 0.3101, 0.5188], ["Ca", 0.38, 0.6775, 0.869], ["Ca", 0.4109, 0.7733, 0.5523], ["O", 0.2204, 0.2253, 0.4487], ["Ca", 0.4092, 0.4237, 0.6281], ["O", 0.0751, 0.7328, 0.9623], ["O", 0.8189, 0.2289, 0.8117], ["O", 0.7051, 0.4646, 0.8161], ["O", 0.5332, 0.2191, 0.9565], ["Ca", 0.6622, 0.1045, 0.4736], ["O", 0.2499, 0.8023, 0.5827], ["O", 0.3567, 0.2612, 0.6505], ["O", 0.7197, 0.2865, 0.897], ["Ca", 0.4483, 0.7938, 0.7938], ["O", 0.9807, 0.962, 0.5582], ["Mg", 0.2103, 0.2684, 0.7622], ["O", 0.8091, 0.302, 0.5581], ["Ca", 0.2973, 0.4043, 0.9194], ["O", 0.7828, 0.7424, 0.5731], ["O", 0.0494, 0.7792, 0.5034], ["O", 0.8753, 0.8487, 0.9778], ["O", 0.1265, 0.1231, 0.9827], ["O", 0.2169, 0.7668, 0.8975], ["Ca", 0.3638, 0.7096, 0.7122], ["O", 0.54, 0.8935, 0.5286], ["O", 0.9004, 0.3582, 0.4175], ["Mg", 0.4428, 0.2226, 0.8879], ["Ca", 0.9464, 0.7995, 0.792], ["Ca", 0.8925, 0.3583, 0.9102], ["O", 0.7122, 0.0252, 0.6055], ["O", 0.6972, 0.9623, 0.9528], ["Ca", 0.9747, 0.7634, 0.561], ["Ca", 0.1759, 0.5437, 0.7966], ["O", 0.2769, 0.9454, 0.5024], ["O", 0.7205, 0.5292, 0.6246], ["O", 0.0474, 0.0314, 0.4468], ["Ca", 0.4291, 0.0461, 0.529], ["O", 0.9483, 0.5487, 0.9083], ["Ca", 0.7233, 0.9076, 0.6578], ["Ca", 0.2798, 0.7216, 0.9563], ["O", 0.4302, 0.0187, 0.6736], ["Ca", 0.5779, 0.8685, 0.9115], ["Ca", 0.2256, 0.1916, 0.84], ["O", 0.6303, 0.2718, 0.6716], ["Ca", 0.0053, 0.4764, 0.4963], ["O", 0.3765, 0.3957, 0.4187]]}, "definitions": "The barrier for holes is the channel's valence edge less the insulator's, and that for electrons is the insulator's conduction edge less the channel's. By our own rule, the glass's valence edge passes over one filled level for every 20 anions, which in oxides usually puts it 0.2 to 0.7 eV under the highest, and with nitrogen can put it further. Its conduction edge passes over up to as many empty levels that are spread over fewer than ten atoms.", "run_times": ["r²SCAN and HSE06 on the channel's crystal in our DFT code (8 atoms): 91 s on 16 vCPUs (AMD EPYC).", "melt, quench and vibrations of the glass with PET-MAD, 6 runs (114 atoms): 2,491 to 3,576 s each on 4 vCPUs (AMD EPYC).", "r²SCAN relaxation of the glass in our DFT code, 6 runs (114 atoms): 143 to 1,750 s each on 16 vCPUs (AMD EPYC, Intel Xeon).", "levels of the glass in our DFT code, once with HSE06 and twice with dielectric-dependent PBE0, 6 runs (114 atoms): 460 to 734 s each on 16 vCPUs (AMD EPYC, Intel Xeon).", "melt and quench of the insulator on the channel with PET-MAD, 10 runs (258 atoms): 601 to 1,507 s each on 16 vCPUs (AMD EPYC, Intel Xeon).", "r²SCAN relaxation of the stack in our DFT code, 10 runs (258 atoms): 373 to 767 s each on 16 vCPUs (AMD EPYC, Intel Xeon)."]}